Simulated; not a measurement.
{"formula": "Mg2NiSn2", "space_group": "C2/m", "property": "Mössbauer parameters", "of": {"nucleus": "119Sn"}, "method": {"name": "r²SCAN", "program": "dft", "known_error": "In our tests its isomer shifts missed 27 measured ones by 0.12 mm/s on average, and its splittings were typically a quarter off, and too large for tin(II)."}, "notes": ["The parameters are for atoms at rest. Velocities are for the γ ray of 23.87 keV. The splitting has the sign of eQVzz, for the excited level's tabulated quadrupole moment Q of −132 mb (Stone, IAEA, INDC(NDS)-0833, 2021). A site's number counts its element's sites in the structure's order.", "The isomer shift is against CaSnO₃ or SnO₂, from the density at the nucleus by a straight line that is fitted to the measured shifts of 27 sites. How well it ranks similar crystals hasn't been tested.", "Spin–orbit coupling is left out, which can move the gradients at and beside Sn. In our tests it moved some heavy elements' by next to nothing, and Bi's in Bi₂Se₃ by over half.", "The remaining notes are on the crystal's structure and ground state.", "r²SCAN puts grey tin, the reference for Sn, about 0.1 eV per atom too far below white tin, the metal (against the real difference in Mehl et al., arXiv:2010.07168). So a metal's formation energy can be about 0.1 eV too high for each Sn atom, as our fit to measured intermetallics also finds, with a wide scatter. That changes its energy above the hull only where elemental Sn is a competing phase."], "values": {"sites": {"Sn1": {"isomer_shift_mm_per_s": 1.92, "quadrupole_splitting_mm_per_s": 1.46, "Vzz_1e21_V_per_m2": -17.4, "asymmetry": 0.28, "Vzz_axis": "at 27° to its shortest bond (to Ni)"}, "Sn2": {"isomer_shift_mm_per_s": 1.83, "quadrupole_splitting_mm_per_s": -1.35, "Vzz_1e21_V_per_m2": 15.3, "asymmetry": 0.63, "Vzz_axis": "along a"}}, "mean_isomer_shift_mm_per_s": 1.88}, "structure": {"cell": {"a": 9.848, "b": 4.133, "c": 10.233, "beta": 98.2}, "sites": [["Mg", "4i", 0.0873, 0, 0.1846], ["Mg", "4i", 0.4043, 0, 0.3404], ["Ni", "4i", 0.1971, 0, 0.818], ["Sn", "4i", 0.3001, 0, 0.6018], ["Sn", "4i", 0.3622, 0, 0.0457]], "relaxed_in": "r²SCAN", "starting_structure": "a guess, made by putting other elements into a known structure and scaling its cell"}, "ground_state": {"method": "r²SCAN", "program": "dft", "energy_above_hull_meV_per_atom": 44, "magnetic_order": "none"}, "notes_on_the_results": {"notes": ["By Löwdin's projections, Sn1's valence shell holds 1.60 s and 3.55 p electrons, of which the p orbital along the axis of Vzz holds 1.40 electrons, and the two across it 1.08 each on average; Sn2's valence shell holds 1.56 s and 3.34 p electrons, of which the p orbital along the axis of Vzz holds 0.94 electrons, and the two across it 1.20 each on average. These counts move charge from anions to cations, so they compare only between sites with like neighbours, and to about 0.03 electron. In our tests such counts followed large changes of a gradient, but not always those of about 10%. In a few test crystals an s electron was worth about +3.6 mm/s of shift, and a p electron −0.4.", "The remaining notes are on the crystal's structure and ground state.", "The crystal's relaxation began in space group P-1 with 10 atoms in the primitive cell, and ended within 0.03 Å of the higher symmetry of space group C2/m."]}, "run_times": {"this_property": ["r²SCAN single point with electric field gradients, 2 runs (10 atoms): 23 s (900 k-points) and 42 s (2,080 k-points) on 16 vCPUs (AMD EPYC).", "r²SCAN single point (10 atoms, 486 k-points): 32 s on 16 vCPUs (AMD EPYC).", "Together these used 26 vCPU-minutes."]}}